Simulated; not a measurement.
{"formula": "Ni2AuTe3", "space_group": "P-3m1", "property": "orbital make-up of the electronic states", "method": {"name": "r²SCAN, with Löwdin's projections of the states", "program": "our DFT code", "known_error": "In our tests on 61 crystals, our DFT code and VASP agreed within 0.05 eV on a centre and 1 point on a share nine times in ten, but another choice of orbitals often changes a share by 10 to 60% of itself, and typically moves a centre by 0.1 eV, or by 0.3 for an early metal's d and 0.7 for a metal's p."}, "notes": ["Our DFT code projects the states on free atoms' orbitals, made orthogonal by Löwdin's method, and our own script averages over energy, so counts and shares are approximate.", "A shell's centre is the mean energy of the middle 80% of its filled states, over all its element's atoms, and its marks are the means around their 10% and 90% points. Its count includes its share of the bonds, so a formally empty shell has one too.", "Energies are from the Fermi level, and states are counted down to −12 eV, or −17 for Te 5s and Te 5p. A shell may have gaps between its marks, so its centre is a mean and needn't be a level. Weight in a distant band can pull a mark far out, and the centre too.", "Densities of states are of both spins, and are converged to about 5%, except beside narrow peaks and in dips. Those at the Fermi level are averaged over about 0.1 eV, so beside a steep edge they take in its tail.", "The rest of the states lies in shells that aren't named, such as most elements' outer s, or in no orbital, as between the atoms. Most metals' empty p shells aren't projected on, so their neighbours' counts and shares take in part of that weight.", "These states are calculated without spin–orbit coupling, which would split Au 5d and Te 5p."], "structure": {"cell": {"a": 7.603, "c": 5.146}, "sites": [["Ni", "1a", 0, 0, 0], ["Ni", "3e", 0.5, 0, 0], ["Au", "2d", "1/3", "2/3", 0.3114], ["Te", "6i", 0.1747, 0.8253, 0.7592]], "relaxed_in": "r²SCAN", "starting_structure": "a calculated one from the Alexandria database"}, "values": {"filled_shells": {"Ni 3d": {"electrons_per_atom": 8.9, "centre_eV": -1.92, "lower_mark_eV": -3.6, "upper_mark_eV": -0.9}, "Au 5d": {"electrons_per_atom": 9.8, "centre_eV": -3.57, "lower_mark_eV": -4.6, "upper_mark_eV": -2.1}, "Te 5s": {"electrons_per_atom": 1.9, "centre_eV": -11.57, "lower_mark_eV": -12.9, "upper_mark_eV": -7.0}, "Te 5p": {"electrons_per_atom": 4.2, "centre_eV": -3.39, "lower_mark_eV": -5.8, "upper_mark_eV": -0.7}}, "states_at_the_fermi_level_per_eV_per_atom": 0.33, "mean_states_per_eV_per_atom_in_ranges_from_the_fermi_level": {"−1.5 to 0 eV": 1.05, "−0.3 to 0 eV": 0.46, "0 to 0.3 eV": 0.28, "0 to 1.5 eV": 0.38}, "shares_at_the_fermi_level_percent": {"Te 5p": 48, "Ni 3d": 31, "Au 5d": 7, "Te 5s": 2, "the rest": 12}, "states_at_the_fermi_level_per_eV_per_atom_of_its_element": {"Ni 3d": 0.31, "Au 5d": 0.13, "Te 5s": 0.015, "Te 5p": 0.32}}, "ground_state": {"method": "r²SCAN", "program": "our DFT code", "energy_above_hull_meV_per_atom": 79, "magnetic_order": "none"}, "notes_on_the_results": {"notes": ["Within 1.5 eV of the Fermi level the density of states, per eV and atom and averaged over about 0.1 eV, is highest (2.27) at the lower end of that range. Within 1.5 eV of the Fermi level it is lowest (0.23) at +0.60 eV."]}, "run_times": {"this_property": ["Our DFT code, r²SCAN single point with density of states (12 atoms, 252 k-points, 1,300-point k-mesh for the density of states): 57 s on 16 vCPUs (Intel Xeon)."]}}